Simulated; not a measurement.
{"formula": "CsHgPo", "space_group": "Immm", "property": "relaxed structure and formation energy", "method": {"name": "r²SCAN+rVV10", "program": "our DFT code", "known_error": "On compounds with a large volume per atom in our tests, it missed measured formation enthalpies by 0.06 eV per atom and volumes by 1.7% on average."}, "notes": ["A learned potential took the relaxation's first steps, and DFT finished it. No distortion of lower symmetry was looked for, except any that an order of spins or orbitals brings, so the crystal may be unstable against one.", "The values with spin–orbit coupling rest on a further run, with no atom moved. All the others leave it out. In our tests on six compounds, our DFT code and VASP differed by 0.01 eV per atom on average in the coupling's effect on the formation energy.", "The hull is built from a list of measured and predicted phases of these elements, in the same method. Most of those were relaxed by a learned potential and then loosely by DFT, which in a few left the potential's cell as it was.", "Without spin–orbit coupling, which lowers free atoms of Tl, Pb, Bi and Po, the cohesive energy is too high.", "The density takes Po's mass number as 209.", "Our list of phases has no other structure of this formula, so none was compared.", "Nearly all the compounds of Po from which the hull is built are copies of like elements' compounds, so a missing competing phase is likelier than usual.", "Polonium has no stable isotope, so this crystal is radioactive.", "Its two gaps alone don't show whether spin–orbit coupling has inverted the bands."], "caution": "Some of these results are doubtful; see the notes after them.", "values": {"formation_energy_eV_per_atom": -0.672, "energy_above_hull_meV_per_atom": 0, "cohesive_energy_eV_per_atom": 1.99, "band_gap_eV": 0.0, "states_at_fermi_level_per_eV_per_atom": 0.018, "unenhanced_sommerfeld_coefficient_mJ_per_K2_per_mol_of_atoms": 0.04, "density_g_per_cm3": 7.16, "volume_Å3_per_atom": 41.92, "magnetic_order": "none", "formation_energy_with_spin_orbit_eV_per_atom": -0.658, "band_gap_with_spin_orbit_eV": 0.08, "dimensions_of_bonding": 3, "is_polar": false, "nearest_neighbours_Å": {"Hg–Hg": 2.76, "Hg–Po": 2.95, "Cs–Hg": 3.87}, "neighbours": {"Cs": "6 Hg (4 at 3.87 and 2 at 4.47 Å), 6 Po (4 at 3.97 and 2 at 4.07 Å) and 1 Cs at 4.53 Å", "Hg": "1 Hg at 2.76 Å, 2 Po at 2.95 Å and 6 Cs (4 at 3.87 and 2 at 4.47 Å)", "Po": "2 Hg at 2.95 Å (110° apart) and 6 Cs (4 at 3.97 and 2 at 4.07 Å)"}, "lowest_mixture_of_other_formulas": [{"formula": "CsPo", "space_group": "Pbam", "share_of_atoms": 0.667, "formation_energy_eV_per_atom": -0.966, "structure_is_by_analogy": true}, {"formula": "Hg", "share_of_atoms": 0.333}], "energy_above_that_mixture_meV_per_atom": -28}, "structure": {"cell": {"a": 4.845, "b": 9.908, "c": 10.479}, "sites": [["Cs", "4g", 0, 0.2285, 0], ["Hg", "4i", 0, 0, 0.3683], ["Po", "4j", 0.5, 0, 0.2079]], "relaxed_in": "r²SCAN+rVV10", "before_relaxation": {"source": "a guess, made by putting other elements into another crystal's structure, with its cell estimated from like compounds, by learned potentials and a fit to DFT's volumes", "space_group": "Immm", "cell": {"a": 4.785, "b": 10.407, "c": 10.751}, "sites": [["Cs", "4g", 0, 0.2254, 0], ["Hg", "4i", 0, 0, 0.3705], ["Po", "4j", 0.5, 0, 0.2108]]}}, "notes_on_the_results": {"notes": ["The states at the Fermi level are averaged over about 0.1 eV. The mesh of k-points doesn't resolve so few, so they and the Sommerfeld coefficient are only rough.", "The formation energy is relative to bcc Cs, solid Hg and simple cubic Po.", "The relaxed crystal is itself among the listed phases, one built by analogy with a form of CsHgTe.", "No lower state came from starting with parallel spins.", "Any gap is under 0.05 eV, as the valence and conduction bands touch or nearly do. They are at most 0.02 eV apart.", "Its bands, in r²SCAN+rVV10, touch or overlap only slightly, and that functional can close a real gap."]}, "run_times": {"relaxation_and_ground_state": ["The learned potential PET-MAD, first guess at the structure, which DFT may not use (6 atoms): 18 s on 4 vCPUs (AMD EPYC).", "Our DFT code, r²SCAN+rVV10 single point, 5 runs (6 atoms): from 8 s (144 k-points, light settings) to 31 s (144 k-points, spin-polarised, light settings) on 4 vCPUs (AMD EPYC), summing to 1.8 min.", "Our DFT code, r²SCAN+rVV10 relaxation (6 atoms, 81 k-points, 20 steps): 3.0 min on 4 vCPUs (AMD EPYC).", "Our DFT code, r²SCAN+rVV10 relaxation (6 atoms, 375 k-points, 9 steps): 43 s on 16 vCPUs (AMD EPYC).", "Our DFT code, r²SCAN+rVV10 single point with band energies, 2 runs (6 atoms, 135 k-points): 7 s (bands at 119 k-points) and 35 s (bands at 528 k-points) on 16 vCPUs.", "Our DFT code, r²SCAN+rVV10 single point with band energies, 3 runs (6 atoms, 135 k-points): from 14 s (bands at 30 k-points) to 23 s (bands at 53 k-points) on 4 vCPUs (AMD EPYC), summing to 54 s.", "Our DFT code, r²SCAN+rVV10 single point with density of states (6 atoms, 81 k-points, 648-point k-mesh for the density of states): 10 s on 16 vCPUs (Intel Xeon).", "Our DFT code, r²SCAN+rVV10+SOC single point with density of states (6 atoms, 81 k-points, 648-point k-mesh for the density of states): 1.7 min on 16 vCPUs (Intel Xeon).", "Our DFT code, r²SCAN+rVV10+SOC single point with band energies, 2 runs (6 atoms, 81 k-points): 45 s (bands at 11 k-points) and 5.5 min (with a search for the band edges over many further k-points) on 16 vCPUs (Intel Xeon).", "Together these used 2.9 vCPU-hours."]}}